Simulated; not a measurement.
{"formula": "Al2Se3", "space_group": "Cc", "property": "surface energy and band edges", "of": {"face": "(0 1 0)", "termination": "AlSe3, with Al at 0.16 Å beneath it as cut"}, "method": {"name": "r²SCAN on a slab, with HSE06 for the band edges that are marked so", "program": "dft", "known_error": "In our tests on ten faces, ionisation energies were on average 0.4 eV off in HSE06 and 0.8 in r²SCAN, and up to 1.1 and 1.7 too low (MgO), and seven faces' affinities 0.3 and 0.4 eV off on average, and up to 0.9 and 1.2; the surface energy is untested."}, "notes": ["The band edges are the crystal's own, and leave out the face's states in the gap.", "The cut breaks 5.3 Al–Se (2.31 to 2.45 Å) bonds per nm², for the two new faces together.", "The slab is bare and stoichiometric. A learned potential (PET-OMat) chose its cut and starting positions, from which r²SCAN relaxed it, with its middle held. A reconstruction may have been missed.", "The remaining notes are on the crystal's structure and ground state.", "The gap in r²SCAN is typically 20 to 30% too narrow, by our tests."], "caution": "Some of these results are doubtful; see the notes after them.", "values": {"surface_energy_J_per_m2": 0.43, "ionisation_energy_eV": 6.51, "electron_affinity_eV": 3.99, "ionisation_energy_hse06_eV": 6.84, "electron_affinity_hse06_eV": 3.95, "gap_at_face_eV": 2.3, "filled_surface_states_above_valence_top_eV": 0.22, "tensile_surface_stress_averaged_over_directions_N_per_m": 0.1, "outer_atoms_move_out_from_slab_middle_A": {"Se": {"least": 0.09, "greatest": 0.76}, "Al": -1.31}}, "structure": {"cell": {"a": 11.824, "b": 6.78, "c": 7.392, "beta": 121.09}, "sites": [["Al", "4a", 0, 0.0657, 0], ["Al", "4a", 0.1589, 0.4035, 0.4879], ["Se", "4a", 0.0292, 0.4139, 0.1035], ["Se", "4a", 0.2021, 0.0889, 0.6288], ["Se", "4a", 0.3628, 0.4112, 0.1152]], "relaxed_in": "r²SCAN", "starting_structure": "a measured one from the Crystallography Open Database", "slab": {"atoms": 120, "thickness_A": 20.3, "surface_cell": {"a": 10.21, "b": 14.78, "gamma": 82.8}}}, "ground_state": {"method": "r²SCAN", "program": "dft", "energy_above_hull_meV_per_atom": 0, "magnetic_order": "none"}, "notes_on_the_results": {"notes": ["Relaxing forms new Al–Se bonds of 2.31 Å in place of severed ones, and doubles the face's cell.", "It moves Se atoms by up to 1.7 Å, so the values are of a face that has rearranged, and may no longer end as it was cut.", "Another cut of this face gives 0.42 J/m²."]}, "run_times": {"this_property": ["The learned potential PET-OMat, first guess at the structure, which DFT may not use (10 atoms): 10 s on 4 vCPUs (AMD EPYC).", "The learned potential PET-OMat, screening and relaxations of candidate slabs, 4 runs (at most 128 atoms): from 67 s (1 face) to 6.0 min (14 faces) on 16 vCPUs, summing to 11 min.", "r²SCAN single point, 19 runs: from 10 s (20 atoms, 32 k-points) to 3.2 min (80 atoms, 32 k-points, cell with vacuum) on 16 vCPUs (AMD EPYC), summing to 21 min.", "r²SCAN single point, 5 runs: from 12 s (10 atoms, 45 k-points) to 53 s (40 atoms, 4 k-points, cell with vacuum) on 4 vCPUs (AMD EPYC), summing to 2.6 min.", "r²SCAN relaxation in a fixed cell, 7 runs (cell with vacuum): from 37 s (40 atoms, 6 k-points, 5 steps) to 2.5 min (120 atoms, 4 k-points, 7 steps) on 16 vCPUs (AMD EPYC), summing to 10 min.", "r²SCAN single point with band energies, 3 runs (cell with vacuum): from 1.9 min (60 atoms, 6 k-points, bands at 17 k-points) to 5.3 min (120 atoms, 4 k-points, bands at 14 k-points) on 16 vCPUs (AMD EPYC), summing to 9.6 min.", "r²SCAN single point with band energies, 2 runs (10 atoms, bands at 1 k-point): 9 s (36 k-points) and 9 s (3×3×3 k-mesh) on 4 vCPUs (AMD EPYC).", "HSE06 single point with band energies (10 atoms, 36 k-points, bands at 5 k-points): 34 s on 16 vCPUs (AMD EPYC).", "HSE06 single point, 2 runs (cell with vacuum): 6.2 min (40 atoms, 4 k-points) and 8.4 min (30 atoms, 9 k-points) on 16 vCPUs (AMD EPYC).", "HSE06 single point (80 atoms, 2 k-points, cell with vacuum): 37 min on 32 vCPUs (Intel Xeon).", "Together these used 38 vCPU-hours.", "These runs were for 5 cuts of its faces together."]}}